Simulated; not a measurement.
{"formula": "LiReCl6", "space_group": "C2/m", "property": "electric field gradients and quadrupole couplings", "method": {"name": "r²SCAN+rVV10", "program": "dft", "known_error": "In our tests on 74 crystals, none a known magnet or with a U, 83 quadrupole couplings lay typically 10% from the measured ones, but small ones can be far off, and in four salts with nearly degenerate d orbitals Fe's Mössbauer splittings were mostly 1.6 to 3 times too large."}, "notes": ["The gradients are for atoms at rest. Vzz is the tensor's principal value of largest size. A coupling is the size of eQVzz/h, for the isotope's tabulated quadrupole moment Q (Stone, IAEA, INDC(NDS)-0833, 2021). A site's number counts its element's sites in the structure's order. The gradients are calculated with harder PAW data than usual, which can change the gradients at elements other than Re by about a tenth.", "Spin–orbit coupling is left out, which can move the gradients at and beside Re. In our tests it moved some heavy elements' by next to nothing, and Bi's in Bi₂Se₃ by over half.", "The gradients are those of the magnetic state, whose order, uneven filling of the orbitals or slight distortion can give a site a gradient or an asymmetry that the structure's symmetry forbids. Where it makes a site's atoms differ, the largest is given. An NQR line leaves out the hyperfine field of that order, which would split it.", "The remaining notes are on the crystal's structure and ground state.", "The ground state's two gaps alone don't show whether spin–orbit coupling has inverted the bands.", "Without a U, the gap in r²SCAN+rVV10 of a compound with moments on an open d shell can be several times too narrow.", "The magnetic orders were compared without spin–orbit coupling, which is strong on Re, and can change which is lowest.", "r²SCAN+rVV10 can choose the wrong magnetic order, or give one to a crystal that really has none."], "caution": "Some of these results are doubtful; see the notes after them.", "values": {"sites": {"Li": {"Vzz_1e21_V_per_m2": -0.06, "asymmetry": 0.81, "isotope": "7Li", "quadrupole_coupling_size_MHz": 0.058, "highest_NQR_line_MHz": 0.032}, "Re": {"Vzz_1e21_V_per_m2": -22.1, "asymmetry": 0.42, "Vzz_axis": "at 73° to its shortest bond (to Cl)", "isotope": "187Re", "quadrupole_coupling_size_MHz": 1035, "highest_NQR_line_MHz": 301}, "Cl1": {"Vzz_1e21_V_per_m2": 15.5, "asymmetry": 0.32, "isotope": "35Cl", "quadrupole_coupling_size_MHz": 30.7, "highest_NQR_line_MHz": 15.6}, "Cl2": {"Vzz_1e21_V_per_m2": 13.0, "asymmetry": 0.45, "isotope": "35Cl", "quadrupole_coupling_size_MHz": 25.6, "highest_NQR_line_MHz": 13.2}}}, "structure": {"cell": {"a": 6.04, "b": 10.469, "c": 6.025, "beta": 90.42}, "sites": [["Li", "2a", 0, 0, 0], ["Re", "2c", 0, 0, 0.5], ["Cl", "4i", 0.3071, 0, 0.2637], ["Cl", "8j", 0.1611, 0.1547, 0.7208]], "relaxed_in": "r²SCAN+rVV10", "starting_structure": "a calculated one from the Alexandria database"}, "ground_state": {"method": "r²SCAN+rVV10", "program": "dft", "energy_above_hull_meV_per_atom": 27, "magnetic_order": "antiferromagnetic"}, "notes_on_the_results": {"notes": ["By Löwdin's projections, Re's d orbitals hold 5.23 electrons, and dxy + dx²−y² − (dxz + dyz)/2 − dz² is −0.38, with z along the axis of Vzz. These counts move charge from anions to cations, so they compare only between sites with like neighbours, and to about 0.03 electron. A positive imbalance makes Vzz more positive, but uneven p orbitals, which aren't counted, often outweigh it.", "Where the asymmetry is near 1, Vzz's sign and axis say little."]}, "run_times": {"this_property": ["r²SCAN+rVV10 single point with electric field gradients, 2 runs (16 atoms, spin-polarised, 800 eV cutoff): 43 s (256 k-points) and 4.0 min (540 k-points) on 16 vCPUs.", "r²SCAN+rVV10 single point (16 atoms, 256 k-points, spin-polarised): 54 s on 16 vCPUs (Intel Xeon).", "Together these used 90 vCPU-minutes."]}}